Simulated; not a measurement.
{"step": "Al(acac)(CH3)2* → Al(acac)(CH3)* + CH3*", "abbreviations": {"acac": "acetylacetonate, C5H7O2"}, "face": "Co(0001)", "about": "Part of a network of reactions for the thermal atomic layer deposition of Co on itself. The slab was cut from the crystal at rev-vdW-DF2's lattice (a = 2.478, c = 4.003 Å), and is 6.0 Å thick, with its lowest 50% of atoms held. It's a magnet in rev-vdW-DF2, with up to 1.7 μB on an atom, and the learned potentials that proposed its structures take no spin. In rev-vdW-DF2's tests of this slab with Cl, CO and an adatom, a finer k-mesh than the energies' moved an energy of adsorption by up to 0.02 eV (1.2%), a wider cell (where the site was the same) by 0.01 eV (0.7%), and more held layers by 0.02 eV (0.9%), where the percentages are of those energies' mean size. r²SCAN+rVV10 makes the clean slab a stronger magnet than rev-vdW-DF2 does (1.80 μB an atom against 1.67), and can stand apart on it: counted from CH₄ and H₂, it puts a C atom 0.67 eV higher, against at most 0.13 on the pure metals without spin.", "method": "Plane-wave PAW DFT in our DFT code. rev-vdW-DF2 made the structures and vibrations, from starts that learned potentials proposed, and r²SCAN+rVV10, optB88-vdW and RPBE are single points on those structures. optB88-vdW is close kin to rev-vdW-DF2, so their agreement shows little, and RPBE has no dispersion, so it binds large fragments too weakly. A star marks what is adsorbed. Each fragment is alone in its cell on a clean face, where a film that grows is crowded and rough. Energies are electronic, with no zero-point energy unless they say so. The slab is Co100, with its lowest 50 atoms held, in a cell of 1.33 nm² by 25 Å, with a dipole correction. Its k-mesh is 2×2 shifted for structures and 2×2 shifted for energies, which are extrapolated from a Gaussian smearing of 0.2 eV. Each energy had a search for lower electronic states. rev-vdW-DF2's also tested for a magnet, and the other methods have spin only where it found one. Wavenumbers are with the slab held still, so by the reduced mass the stretch of a bond to one of its atoms is too low, by up to about half where that atom is much the lighter. Reactants and products are each at their lowest found, and apart, from runs that aren't among those timed here. Free molecules and solids were relaxed in rev-vdW-DF2 too, in cells and meshes of their own, and each method has one cutoff for them and the slab. Atoms count as bonded within 1.22 times the sum of their covalent radii plus 0.1 Å, and hollows of different stacking aren't told apart.", "search": "The learned potential PET-MAD began 18 scans and 40 guesses with the bonds half made, and refined the lowest, which it also tried at 24 other places. Another learned potential climbed from 32 copies of the lowest tops. DFT tried 3 of the lowest paths, and a lower one may exist. Moves between sites and conformers are taken to be faster than the step. One calculator jumped between all these structures, which is the likely cause of any warning on its trajectory's energy.", "known_errors": ["Against 15 barriers of small molecules on Ru, Rh, Ir and NiAl, derived from measurements (three are those of functionals that match molecular beams, one of them RPBE), the mean absolute error was 0.41 eV (46% of the mean size) in rev-vdW-DF2, 0.50 (55%) in r²SCAN+rVV10, 0.35 (39%) in optB88-vdW and 0.16 (18%) in RPBE. On average rev-vdW-DF2 put the 7 from the gas 0.56 eV (77%) too low, the 5 splittings on the surface 0.29 eV (31%) too low and the 3 recombinations 0.28 eV (22%) too high. In rev-vdW-DF2, 29 differences between them of over 0.2 eV (0.87 on average) were 58% off, and 86% had the right sign. So rev-vdW-DF2 missed our pass mark (0.2 eV and 25%, with differences under 50% off and 85% right in sign). RPBE met it. Trends between faces are barely tested. No measured case had a halogen, a precursor or a large ligand, or was on Mo or a silicide.", "In all 26 whole reactions that were checked against tabulated enthalpies (of metal halides, carbonyls and RuO₄), all four methods put the way from the gaseous precursor to the film too far uphill, by a mean 1.6 to 1.9 eV a molecule (47% to 57% of the mean size). Their spread doesn't show this error, and how it's shared among the steps is unknown.", "A random 162 steps were searched again on PET-MAD alone, about three times as hard and from another seed. In rev-vdW-DF2 its top was over 0.1 eV lower (about 14% of a typical barrier) in 24, and that much higher in 11. Only 10 of the lower ones were converged saddles that lead to the products, and those were at most 0.5 eV lower.", "As a test of the program alone, VASP made r²SCAN+rVV10 single points on the same structures for 1099 steps of smaller fragments without spin. Its barriers differed from our DFT code's by a mean 0.004 eV (0.6% of their mean size), and by at most 0.03."], "outcome": "On the lowest proposed path DFT found no saddle, and its start relaxed straight to the products. The top is no stationary point: DFT relaxed it with its reacting coordinates held where PET-MAD's path was highest, and with springs on any other bond within the adsorbate that was about to part.", "top_above_the_reactants_eV": {"rev-vdW-DF2": -0.09, "r²SCAN+rVV10": -0.01, "optB88-vdW": 0.04, "RPBE": 0.12, "range": "0.21 eV, of values near zero (0.13 eV without RPBE)"}, "top_above_the_free_molecule_eV": {"rev-vdW-DF2": -1.37, "r²SCAN+rVV10": -1.52, "optB88-vdW": -1.24, "RPBE": 1.44, "range": "2.96 eV, 213% of their mean size (0.28 eV without RPBE)", "signs": "differ, but only by RPBE's"}, "reaction_energy_eV": {"rev-vdW-DF2": -0.63, "r²SCAN+rVV10": -0.5, "optB88-vdW": -0.49, "RPBE": -0.49, "range": "0.14 eV, 27% of their mean size (0.14 eV without RPBE)", "signs": "agree"}, "rates": {"about": "By transition-state theory, at kT/h over the highest in free energy of the top and the two sides, with no tunnelling, diffusion or count of equivalent paths. Where two fragments meet, a constant is per site, and is to be multiplied by both coverages. The adsorbate's atoms vibrate harmonically on a rigid slab, with imaginary modes and those under 50 cm⁻¹ raised to that, which understates the entropy of what is loosely bound.", "°C": [200, 300, 400], "forward": {"rev-vdW-DF2_zero_point_change_to_the_top_eV": -0.04, "rev-vdW-DF2_prefactor_over_the_top_at_300_°C_per_s": "3.0e+12", "log10_rate_constant_per_s": {"rev-vdW-DF2": [13.0, 13.1, 13.1], "r²SCAN+rVV10": [12.9, 12.9, 12.8], "optB88-vdW": [12.4, 12.5, 12.5], "RPBE": [11.6, 11.8, 11.9], "range": [1.4, 1.3, 1.2], "range_without_RPBE": [0.6, 0.6, 0.6]}}, "backward": {"rev-vdW-DF2_zero_point_change_to_the_top_eV": 0.0, "rev-vdW-DF2_prefactor_over_the_top_at_300_°C_per_s": "5.2e+12", "log10_rate_constant_per_s": {"rev-vdW-DF2": [6.1, 7.4, 8.4], "r²SCAN+rVV10": [7.4, 8.4, 9.0], "optB88-vdW": [7.1, 8.1, 8.8], "RPBE": [6.2, 7.4, 8.2], "range": [1.3, 1.0, 0.8], "range_without_RPBE": [1.3, 1.0, 0.6]}}, "from_the_gas": {"about": "Of an ideal gas that is trapped at every collision, and then either leaves or takes this step, on 15 sites a nm².", "collisions_per_site_and_s_at_10_Pa": [6500.0, 5900.0, 5400.0], "log10_chance_per_collision": {"rev-vdW-DF2": [0.0, 0.0, 0.0], "r²SCAN+rVV10": [0.0, 0.0, 0.0], "optB88-vdW": [0.0, 0.0, 0.0], "RPBE": [-22.6, -20.0, -18.1], "range": [22.6, 20.0, 18.1], "range_without_RPBE": [0.0, 0.0, 0.0]}}}, "in_rev-vdW-DF2": {"apart": {"Al(acac)(CH3)2*": "C to 1 Co (×3); O to 1 Co (×2)", "Al(acac)(CH3)*": "Al to 3 Co; C to 1 Co (×3); O to 1 Co (×2)", "CH3*": "C to 3 Co"}, "along_the_path": {"top": {"eV_against_the_top_on_the_structures_mesh": 0.0, "parting_Al1–C6_Å": 3.25, "bonded": "Al to 3 Co; C to 2 Co; C to 1 Co (×3); O to 1 Co (×2)"}, "after": {"eV_against_the_top_on_the_structures_mesh": -0.45, "parting_Al1–C6_Å": 4.1, "bonded": "Al to 3 Co; C to 3 Co; C to 1 Co (×3); O to 1 Co (×2)"}}, "at_the_top": {"bonds_to_the_slab_Å": {"Al1–Co(s)": [2.5, 2.55, 2.92], "C6–Co(s)": [2.1, 2.11], "C14–Co(s)": [2.05], "O15–Co(s)": [2.19], "C16–Co(s)": [2.14], "C18–Co(s)": [2.01], "O23–Co(s)": [2.17]}, "own_bonds_Å": {"Al1–C2": 1.96, "C10–C14": 1.51, "Al1–O15": 1.83, "C14–O15": 1.39, "C14–C16": 1.45, "C16–C18": 1.46, "C18–C19": 1.51, "Al1–O23": 1.84, "C18–O23": 1.4}, "bader_charge_e": -0.48, "bader_charges_e": {"Al1": 2.23, "C2": -0.7, "C6": -0.41, "C10": 0.03, "C14": 0.43, "O15": -1.27, "C16": -0.15, "C18": 0.39, "C19": 0.03, "O23": -1.26}, "work_function_eV": {"clean": 5.22, "with_it": 4.35}, "d_band_centre_of_the_bonded_atoms_when_clean_eV": -1.39, "moment_of_the_cell_μB": {"clean": 165.6, "with_it": 163.01}, "largest_move_of_a_slab_atom_Å": 0.13, "wavenumbers_cm-1": "31i 61 71 94 110 119 143 171 176 194 208 214 242 250 252 265 274 287 324 352 362 372 433 440 465 537 550 564 623 656 660 670 790 819 877 938 986 996 1003 1056 1153 1166 1172 1197 1215 1290 1338 1345 1351 1365 1395 1399 1408 1410 1423 1423 2667 2839 2892 2896 2932 2942 2976 3000 3000 3005 3007 3018 3021", "structure_Å": "Al1 0.00 0.00 2.16; C2 0.18 1.04 3.82; H3 -0.75 1.04 4.41; H4 0.97 0.58 4.43; H5 0.46 2.08 3.62; C6 -2.34 2.23 1.74; H7 -3.32 1.93 2.18; H8 -2.26 3.33 1.98; H9 -1.56 1.76 2.36; C10 -2.11 -3.46 2.82; H11 -3.12 -3.17 2.50; H12 -1.99 -4.54 2.67; H13 -2.02 -3.23 3.90; C14 -1.06 -2.67 2.07; O15 -1.29 -1.31 2.18; C16 0.28 -3.22 1.99; H17 0.36 -4.25 2.36; C18 1.55 -2.49 2.00; C19 2.62 -2.93 2.97; H20 2.34 -2.62 3.99; H21 2.75 -4.02 2.95; H22 3.58 -2.46 2.72; O23 1.46 -1.10 1.91; Co(s) -1.88 -0.91 0.11; Co(s) 0.66 -0.87 -0.09; Co(s) -0.66 1.28 0.05; Co(s) -3.15 1.27 0.06; Co(s) -1.92 3.42 0.05; Co(s) -0.70 -3.09 0.09; Co(s) 1.79 -3.05 0.08"}}, "notes": ["Whatever has over nine atoms other than H is in a wider cell than the rest. Each energy is taken against its own cell's clean slab.", "In RPBE the reactant lies above the free molecule at this structure, so that method's rates here mean little.", "No barrier was sought between the gas and its adsorbed state.", "In rev-vdW-DF2 the top lies below the reactants or the products, so the barrier is only the rise to the higher of those."], "doubts": ["Some of these results are doubtful; see the notes after them."], "notes_on_the_results": {"doubts": ["The top changes the cell's moment by -2.6 μB in rev-vdW-DF2, but by +0.1 in r²SCAN+rVV10, so their magnetic states may differ."]}, "run_times": ["a search for a fragment's poses with the learned potential PET-MAD (123 atoms): 2,036 s on 16 vCPUs (AMD EPYC).", "a search for a step's saddles with the learned potential PET-MAD (123 atoms): 2,719 s on 16 vCPUs (AMD EPYC).", "rev-vdW-DF2 search for a saddle and its ends in our DFT code, with the learned potential PET-MAD choosing the steps, 2 runs (123 atoms): 3,533 to 4,799 s each on 16 vCPUs (AMD EPYC).", "rev-vdW-DF2 relaxation of a slab in our DFT code (100 atoms): 225 s on 16 vCPUs (AMD EPYC).", "rev-vdW-DF2 single point on a slab in our DFT code, with a search for lower electronic states, 3 runs (100 to 123 atoms): 337 to 685 s each on 16 vCPUs (AMD EPYC, Intel Xeon).", "r²SCAN+rVV10 single point on a slab in our DFT code, with a search for lower electronic states, 2 runs (100 to 123 atoms): 596 to 836 s each on 16 vCPUs (AMD EPYC, Intel Xeon).", "optB88-vdW single point on a slab in our DFT code, with a search for lower electronic states, 2 runs (100 to 123 atoms): 289 to 349 s each on 16 vCPUs (AMD EPYC).", "RPBE single point on a slab in our DFT code, with a search for lower electronic states, 2 runs (100 to 123 atoms): 297 to 407 s each on 16 vCPUs (AMD EPYC, Intel Xeon).", "searches for saddles and their ends with a learned potential, and not DFT (123 atoms): 23 s on one shared H100.", "rev-vdW-DF2 force constants of an adsorbate by finite differences in our DFT code, 4 runs (123 atoms): 1,882 to 3,234 s each on 16 vCPUs (AMD EPYC, Intel Xeon)."]}